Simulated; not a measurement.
{"formula": "Ta2CoAs", "space_group": "P2_1/m", "property": "Bader charges", "method": {"name": "r²SCAN, with Bader's analysis of the density", "program": "our DFT code", "known_error": "In our tests on over 100 crystals, our DFT code's and VASP's mean charges of an element differed by 0.01 e in the median, and by about 0.3 e at most, in perchlorates, where our DFT code's match a calculation with all the electrons."}, "notes": ["A Bader charge is not an oxidation state: in a salt it's usually smaller, and in an alloy it also counts how the atoms share the space.", "Our own script averages the atoms' charges, and gives any maximum of the density on a bond between two like atoms of a non-metal or metalloid to those atoms.", "Electrons between the atoms, as in an electride, count as an atom's unless the density has a maximum there.", "The values leave out spin–orbit coupling.", "The remaining notes are on the crystal's structure and ground state.", "r²SCAN puts the magnetic metals Cr, Fe and Co too low in energy beside many of their compounds, so one that has been made can seem unstable, most of all where that element is among its competing phases.", "r²SCAN can give a metal moments that are too large, or that the real one lacks, and can choose the wrong order."], "values": {"mean_charges_e": {"Ta": 1.18, "Co": -1.07, "As": -1.3}, "mean_basin_volumes_Å3": {"Ta": 14.5, "Co": 13.9, "As": 17.9}}, "structure": {"cell": {"a": 5.042, "b": 3.587, "c": 7.155, "beta": 109.93}, "sites": [["Ta", "2e", 0.2062, 0.25, 0.418], ["Ta", "2e", 0.7415, 0.25, 0.9352], ["Co", "2e", 0.1357, 0.25, 0.795], ["As", "2e", 0.6293, 0.25, 0.2882]], "relaxed_in": "r²SCAN", "starting_structure": "a calculated one from the Alexandria database"}, "ground_state": {"method": "r²SCAN", "program": "our DFT code", "energy_above_hull_meV_per_atom": 47, "magnetic_order": "ferromagnetic"}, "run_times": {"this_property": ["Our DFT code, r²SCAN single point with Bader charges (8 atoms, 756 k-points, spin-polarised): 63 s on 16 vCPUs (AMD EPYC)."]}}